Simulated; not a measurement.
{"formula": "Ge3Te2Se", "space_group": "P-3m1", "property": "phonon spectrum", "method": {"name": "harmonic phonons by finite displacements in r²SCAN+rVV10", "program": "Our DFT code for the forces and phonopy 4.13 for the interpolation, with our own scripts for the force constants and sums", "known_error": "In our tests of r²SCAN, 11 of 136 crystals with a measured structure had an imaginary mode, and in 7 crystals whose lowest mode was at 20i to 73i cm⁻¹, VASP's lay within 9 cm⁻¹ of it."}, "notes": ["The force constants are from frozen waves at 4 distinct wavevectors, on a superlattice that is at least 8 Å across.", "The zone's boundary is listed only where a wave doubles the cell.", "The dispersion's lines are in the reciprocal axes of the conventional cell, and run from Γ up to the wave that doubles the primitive cell. A point with * is interpolated, which is least sure for the lowest branches, and can make a real mode imaginary. On a superlattice under 10 Å across, a low mode with * can be off by half or more, as one was in our test of HfVGe. Without the LO–TO splitting, its longitudinal modes may be too low at ζ = 0, and any interpolated point is less sure.", "A negative frequency is an imaginary one.", "The values leave out spin–orbit coupling.", "The remaining notes are on the crystal's structure and ground state.", "With spin–orbit coupling a gap in r²SCAN+rVV10 is usually too narrow, so it needn't be nearer the real one than the gap without."], "caution": "Some of these results are doubtful; see the notes after them.", "values": {"has_imaginary_modes": true, "most_imaginary_frequency_cm-1": -116, "most_imaginary_at": "Γ", "highest_frequency_cm-1": 190, "optical_frequencies_at_gamma_cm-1": [-116, -116, -107, 73, 73, 87, 87, 102, 116, 117, 117, 125, 125, 171, 175], "frequencies_at_zone_boundary_cm-1": {"M": [-63, -56, -33, 69, 69, 77, 83, 85, 96, 98, 102, 112, 112, 114, 122, 125, 159, 164], "L": [-35, 41, 48, 50, 77, 77, 80, 86, 92, 99, 104, 104, 106, 113, 121, 124, 132, 171], "A": [29, 29, 32, 32, 57, 64, 78, 78, 83, 83, 104, 104, 121, 121, 133, 163, 167, 170]}, "dispersion_cm-1": {"(ζ, 0, 0)": {"ζ = 0": [-116, -116, -107, 0, 0, 0, 73, 73, 87, 87, 102, 116, 117, 117, 125, 125, 171, 175], "ζ = 1/8*": [-98, -95, -85, 33, 37, 51, 70, 71, 86, 88, 103, 112, 115, 116, 119, 122, 161, 164], "ζ = 1/4*": [-39, -34, 51, 56, 57, 65, 74, 77, 90, 94, 97, 98, 105, 111, 120, 130, 131, 144], "ζ = 3/8*": [-39, -19, 38, 70, 70, 76, 77, 89, 92, 92, 96, 105, 111, 113, 118, 124, 143, 155], "ζ = 1/2": [-63, -56, -33, 69, 69, 77, 83, 85, 96, 98, 102, 112, 112, 114, 122, 125, 159, 164]}, "(ζ, ζ, 0)": {"ζ = 0": [-116, -116, -107, 0, 0, 0, 73, 73, 87, 87, 102, 116, 117, 117, 125, 125, 171, 175], "ζ = 1/6*": [-27, 48, 57, 63, 67, 74, 82, 85, 86, 98, 101, 103, 110, 111, 117, 119, 128, 128], "ζ = 1/4*": [45, 56, 62, 62, 71, 78, 90, 90, 99, 100, 103, 104, 111, 114, 122, 123, 127, 135], "ζ = 1/3*": [42, 51, 51, 75, 75, 84, 94, 94, 102, 102, 105, 107, 118, 120, 121, 121, 127, 127], "ζ = 1/2": [-63, -56, -33, 69, 69, 77, 83, 85, 96, 98, 102, 112, 112, 114, 122, 125, 159, 164]}, "(0, 0, ζ)": {"ζ = 0": [-116, -116, -107, 0, 0, 0, 73, 73, 87, 87, 102, 116, 117, 117, 125, 125, 171, 175], "ζ = 1/8*": [-108, -108, -87, 14, 14, 20, 67, 67, 92, 92, 92, 116, 116, 123, 125, 125, 165, 184], "ζ = 1/4*": [-85, -85, 28, 28, 36, 51, 57, 57, 80, 99, 99, 114, 114, 122, 122, 129, 165, 190], "ζ = 3/8*": [-42, -42, 43, 43, 50, 50, 50, 70, 102, 102, 105, 105, 121, 121, 124, 132, 168, 186], "ζ = 1/2": [29, 29, 32, 32, 57, 64, 78, 78, 83, 83, 104, 104, 121, 121, 133, 163, 167, 170]}}, "density_of_states": {"bin_width_cm-1": 10, "percent_of_modes": [0, 1, 1, 2, 3, 6, 8, 9, 10, 13, 13, 14, 7, 3, 2, 2, 1, 0, 0, 0], "percent_imaginary": 3.7}, "mean_frequency_cm-1": null, "zero_point_energy_meV_per_atom": null, "vibrational_entropy_J_per_K_mol_atoms": null, "isochoric_heat_capacity_J_per_K_mol_atoms": null}, "structure": {"cell": {"a": 4.118, "c": 10.044}, "sites": [["Ge", "1a", 0, 0, 0], ["Ge", "2d", "1/3", "2/3", 0.3473], ["Te", "2d", "1/3", "2/3", 0.8261], ["Se", "1b", 0, 0, 0.5]], "relaxed_in": "r²SCAN+rVV10", "starting_structure": "a calculated one from the Materials Project"}, "ground_state": {"method": "r²SCAN+rVV10", "program": "our DFT code", "energy_above_hull_meV_per_atom": 64, "magnetic_order": "none"}, "notes_on_the_results": {"notes": ["No Born charges could be had, so the LO–TO splitting is left out near Γ, and the top of each band of modes may be too low. So may the highest frequency, and any gap between the bands may be too wide or not be real.", "There are imaginary modes at 3 of the 4 wavevectors that were calculated. The lowest calculated mode is 116i cm⁻¹ at Γ. It has 58% of its kinetic energy on Ge, 21% on Se and 20% on Te, and moves the atoms mostly perpendicular to c. So the crystal would distort at 0 K, unless zero-point motion prevents it. Heat can make such a structure stable, which harmonic phonons can't show.", "The sums over the modes don't count as values, since they need every mode to be real. With every imaginary mode, which is 3.7% of all, taken as a real one of the same size, the sums over the zone give a mean frequency of 93 cm⁻¹, a zero-point energy of 17.2 meV per atom, and at 298 K an entropy of 47.1 and a heat capacity of 24.5 J/(K·mol of atoms).", "The remaining notes are on the crystal's structure and ground state.", "Another structure of this formula, one from OQMD in space group P3m1, lies 19 meV per atom below the crystal.", "In r²SCAN+rVV10, a gap as narrow as this crystal's is often half the real one, or less."]}, "run_times": {"this_property": ["Our DFT code, r²SCAN+rVV10 single point (6 atoms, 400 k-points): 16 s on 4 vCPUs (AMD EPYC).", "Our DFT code, r²SCAN+rVV10 single point, 25 runs: from 12 s (6 atoms, 400 k-points) to 36 s (12 atoms, 200 k-points) on 16 vCPUs (AMD EPYC), summing to 10 min.", "phonopy, phonon spectrum and thermal properties from given force constants (6 atoms): 2 s on 4 vCPUs (Intel Xeon).", "phonopy, phonon density of states from given force constants (6 atoms): 2 s on 4 vCPUs (Intel Xeon).", "phonopy, phonon dispersion from given force constants (6 atoms): 2 s on 4 vCPUs (Intel Xeon).", "Together these used 2.8 vCPU-hours."]}}